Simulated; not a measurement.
{"material": "amorphous SiO₂/largely crystalline HfO₂ with an oxide layer of 75% Al and 25% P", "family": "dipole layers between amorphous silica and largely crystalline hafnia", "design": {"dopant": "Al", "codopant": "P", "share": 25}, "added_cations_1e14_per_cm2": {"Al": 5.44, "P": 1.81}, "method": "Learned potentials made this structure. NEP89 quenched the two films, and PET-MAD relaxed them, and then, with every mass set to 25 u, melted the middle of the stack at 5000 K, held it at 3200 K for 4.5 ps, cooled it to 1400 K in 9 ps and then to 100 K, and relaxed it. r²SCAN at 500 eV (PAW, Γ point, dipole correction) then relaxed it for up to 12 steps, towards 0.12 eV/Å. Atoms tagged 0 stayed where the potentials put them, and those tagged 2 moved as one body. The undoped stacks' and crystalline oxides' values were calculated beforehand in the DFT code, with the same PAW files. A threshold shift is the vacuum step of a blank, which is the same stack with a layer of HfO₂, less this stack's. In trials with P alone, no chain of bonds joined the silica to the hafnia in 3 of 16 cells. The shift of such a cell is that of two separate faces with the oxide between them, and not of a bonded gate stack.", "check_against_measurements": "This method missed its check: for six elements, differences between mean shifts were 0.32 V off, where 0.25 was allowed and predicting no change gives 0.44. That supports a large change's direction, and not its size. The other quantities are unchecked. Measured with Al alone, in other stacks: +40 mV for each 10¹⁴/cm² (Suarez-Segovia et al., IEEE Electron Device Letters), and +0.12 V for 0.56 nm of its oxide (Zheng et al., IEEE Transactions on Electron Devices, 2022). No measured shift was compared for P.", "limits": "There is no silicon channel, gate metal or fixed charge, and the layer was put at the interface by hand. The potentials have no explicit long-range electrostatics. PET-MAD's energies favour large dipoles more than r²SCAN's do, so it probably exaggerates differences between layers. The slab's free faces can set its gap. The melt's height is fixed by an assumed volume for each oxide, which the added thickness mostly repeats.", "note": "This is one small glass. Its step scatters from glass to glass by 0.6 to 1.2 V, depending on the layer, so only the mean of many is a prediction. A state's shares are as the DFT code divides it among the atoms, and another division would give other shares.", "zero_of_the_shifts": "The blank only adds HfO₂ to HfO₂, which should shift nothing, yet its vacuum step lies 0.26 ± 0.05 V from that of the stack with no layer, for an unknown cause. So the zero of these shifts is unsure by about that much, and those from the blank were mostly more negative than the measured ones.", "threshold_shift_of_all_cells_V": {"mean": 0.041, "standard_error": 0.094, "cells": 127, "mean_from_the_stack_with_no_layer": 0.302}, "r2SCAN": {"vacuum_step_hafnia_less_silica_eV": -0.793, "slab_gap_eV": 3.941, "highest_filled_state_shares": {"O": 0.94, "Si": 0.0, "Hf": 0.05, "Al": 0.0, "P": 0.0}, "lowest_empty_state_shares": {"O": 0.51, "Si": 0.47, "Hf": 0.0, "Al": 0.01, "P": 0.0}, "threshold_shift_V": -1.032, "largest_force_left_eV_per_angstrom": 0.093, "dopants": {"Al": {"effective_coordination_number": 4.05, "oxygen_bond_angstrom": 1.774, "share_of_its_oxygens_on_Si": 0.52, "share_of_its_oxygens_on_Hf": 0.43}, "P": {"effective_coordination_number": 3.97, "oxygen_bond_angstrom": 1.535, "share_of_its_oxygens_on_Si": 0.38, "share_of_its_oxygens_on_Hf": 0.38}}, "Si_O_Si_bridges": 40, "oxygens_on_one_Si": 15, "O_O_bonds": 0}, "structure_from_the_learned_potentials": {"cell_angstrom": [10.5, 10.5, 29.0], "elements": "O Si O O O O O O Si Si O O O Si O O O Si O O Si O O O Si Si O Si Si Si Si O O O O O O Si Si O Si O Si O O O O O Si Si O O O Si O O O Si O O Si O Si O O Si Si O O O O O Hf O O O Hf O O O O O O O O O Hf O Hf O O O O O O O Hf O O O O O Hf O Hf O O O Hf O Hf Hf Hf O O O Hf O Hf Hf O O O Hf Hf O Hf O Hf O O Hf O O O Hf O Hf Hf Hf O Hf O O O O Al Al Al P O O O O O O O P O Al Al O O Al O O", "tags": "1100001100011111010100011011000110001000100101011100010010010101011010002121112222112222121221221112211112122222121211112112212221221111121221111111111111111111111111", "positions_angstrom": [[8.939, 2.989, 11.933], [0.849, 1.222, 9.409], [7.84, 9.416, 5.739], [8.157, 5.403, 7.528], [1.144, 0.239, 5.986], [3.814, 4.537, 5.726], [4.423, 9.98, 10.009], [6.695, 0.925, 9.782], [5.002, 1.686, 6.261], [2.759, 5.348, 6.689], [5.724, 2.92, 5.516], [3.266, 3.995, 11.447], [5.185, 2.988, 10.224], [5.471, 0.598, 13.304], [6.844, 1.066, 19.516], [5.334, 6.998, 13.824], [7.448, 3.324, 9.037], [10.03, 3.685, 11.014], [1.737, 1.59, 8.108], [5.363, 0.898, 14.918], [8.158, 5.497, 5.901], [0.932, 2.723, 5.788], [3.029, 6.828, 6.108], [9.364, 4.758, 9.958], [8.383, 9.475, 10.903], [9.995, 9.21, 8.791], [9.585, 8.635, 10.266], [2.022, 3.859, 12.466], [6.322, 9.556, 6.305], [4.019, 7.942, 6.723], [8.679, 4.283, 8.579], [5.086, 5.588, 10.125], [0.694, 4.507, 11.794], [1.177, 5.092, 6.588], [6.14, 9.698, 7.923], [0.122, 8.522, 5.743], [1.674, 2.437, 13.087], [4.744, 5.787, 8.585], [5.435, 4.437, 5.97], [9.903, 0.354, 8.841], [2.204, 8.948, 13.464], [5.652, 0.36, 5.645], [0.051, 3.935, 6.366], [8.848, 3.569, 19.29], [9.838, 3.474, 7.76], [5.718, 4.574, 12.4], [8.956, 8.503, 7.779], [10.387, 5.4, 14.899], [8.954, 5.954, 15.34], [6.19, 2.35, 9.167], [4.578, 7.365, 8.16], [5.369, 8.294, 5.891], [9.338, 4.465, 5.412], [3.303, 10.392, 11.161], [8.583, 6.984, 5.501], [2.973, 9.179, 6.632], [0.277, 2.492, 10.172], [1.333, 9.26, 6.59], [5.412, 1.902, 7.807], [1.965, 0.514, 10.413], [9.041, 8.372, 6.157], [4.167, 0.759, 12.295], [1.845, 1.586, 6.488], [6.949, 9.028, 10.393], [5.596, 4.886, 7.532], [4.828, 4.291, 11.124], [5.947, 10.017, 9.487], [3.397, 1.702, 6.079], [7.814, 5.684, 14.263], [3.217, 5.222, 8.272], [0.969, 8.95, 8.146], [6.674, 5.241, 5.271], [6.306, 7.814, 23.302], [0.82, 4.382, 17.676], [10.262, 6.075, 23.676], [2.639, 5.877, 15.849], [9.216, 1.23, 16.192], [1.078, 2.709, 19.819], [2.204, 9.571, 23.723], [5.009, 9.562, 23.672], [2.522, 4.316, 21.899], [10.303, 4.327, 21.712], [4.024, 9.571, 20.099], [4.143, 2.544, 20.036], [2.205, 6.065, 23.717], [7.778, 0.817, 21.911], [6.304, 0.814, 23.299], [7.45, 9.567, 23.729], [0.13, 4.399, 19.578], [10.309, 0.818, 21.715], [8.805, 0.011, 11.942], [10.254, 2.578, 23.666], [2.528, 0.816, 21.908], [10.234, 9.786, 16.072], [5.059, 7.808, 21.714], [7.781, 7.821, 21.918], [7.901, 10.167, 18.676], [0.744, 1.968, 15.94], [1.162, 9.3, 19.641], [5.052, 4.313, 21.706], [2.198, 2.57, 23.718], [6.143, 9.16, 18.527], [4.918, 0.769, 19.451], [6.086, 3.796, 18.05], [2.022, 2.769, 17.367], [10.311, 7.832, 21.723], [8.46, 5.519, 16.836], [7.775, 4.322, 21.906], [3.643, 6.065, 22.189], [7.446, 2.567, 23.717], [8.893, 6.071, 22.202], [1.055, 4.319, 23.296], [2.316, 6.22, 17.845], [5.058, 0.81, 21.711], [1.39, 7.604, 13.708], [5.008, 6.058, 23.668], [4.93, 7.807, 19.464], [1.095, 6.283, 19.491], [10.352, 7.885, 19.626], [5.741, 2.781, 16.321], [5.003, 2.566, 23.665], [7.638, 10.449, 16.625], [3.743, 6.101, 20.126], [1.06, 7.821, 23.306], [1.055, 0.82, 23.3], [3.312, 4.43, 18.145], [3.644, 9.566, 22.194], [7.45, 6.064, 23.727], [8.888, 2.571, 22.192], [6.179, 6.049, 19.356], [10.26, 9.579, 23.687], [3.639, 2.567, 22.188], [3.476, 2.986, 15.964], [9.663, 0.893, 18.241], [3.739, 7.539, 17.954], [7.769, 5.055, 18.581], [8.983, 9.431, 20.169], [6.3, 4.315, 23.294], [0.73, 0.727, 19.526], [8.897, 9.571, 22.206], [2.529, 7.819, 21.911], [4.741, 4.445, 19.528], [2.277, 1.046, 18.312], [9.037, 6.1, 19.946], [5.316, 4.483, 15.089], [5.151, 1.06, 17.394], [5.891, 10.31, 16.34], [8.457, 1.566, 12.764], [0.888, 1.38, 14.218], [10.02, 8.378, 16.556], [7.661, 2.521, 16.046], [2.478, 4.836, 13.717], [9.552, 1.335, 14.145], [5.752, 9.418, 13.268], [9.193, 8.392, 17.896], [0.779, 7.578, 16.951], [5.661, 8.695, 15.674], [5.096, 8.412, 14.289], [6.728, 1.425, 12.821], [6.188, 5.416, 13.829], [3.548, 4.535, 15.147], [2.758, 9.068, 11.918], [1.535, 10.309, 13.911], [1.411, 6.108, 14.548], [9.179, 7.621, 15.494], [3.601, 8.748, 14.372]]}, "structure_after_r2SCAN": {"cell_angstrom": [10.5, 10.5, 29.0], "elements": "O Si O O O O O O Si Si O O O Si O O O Si O O Si O O O Si Si O Si Si Si Si O O O O O O Si Si O Si O Si O O O O O Si Si O O O Si O O O Si O O Si O Si O O Si Si O O O O O Hf O O O Hf O O O O O O O O O Hf O Hf O O O O O O O Hf O O O O O Hf O Hf O O O Hf O Hf Hf Hf O O O Hf O Hf Hf O O O Hf Hf O Hf O Hf O O Hf O O O Hf O Hf Hf Hf O Hf O O O O Al Al Al P O O O O O O O P O Al Al O O Al O O", "tags": "1100001100011111010100011011000110001000100101011100010010010101011010002121112222112222121221221112211112122222121211112112212221221111121221111111111111111111111111", "positions_angstrom": [[8.824, 2.988, 11.841], [0.808, 1.248, 9.39], [7.84, 9.416, 5.739], [8.157, 5.403, 7.528], [1.144, 0.239, 5.986], [3.814, 4.537, 5.726], [4.38, 9.987, 10.004], [6.652, 0.934, 9.791], [5.002, 1.686, 6.261], [2.759, 5.348, 6.689], [5.724, 2.92, 5.516], [3.162, 3.992, 11.462], [5.128, 3.009, 10.196], [5.285, 0.672, 13.268], [6.242, 1.289, 19.369], [5.014, 7.088, 13.71], [7.448, 3.324, 9.037], [9.962, 3.692, 10.992], [1.737, 1.59, 8.108], [5.075, 0.979, 14.857], [8.158, 5.497, 5.901], [0.932, 2.723, 5.788], [3.029, 6.828, 6.108], [9.34, 4.796, 9.943], [8.343, 9.45, 10.921], [9.995, 9.21, 8.791], [9.57, 8.66, 10.268], [1.916, 3.911, 12.496], [6.322, 9.556, 6.305], [4.019, 7.942, 6.723], [8.679, 4.283, 8.579], [5.03, 5.582, 10.133], [0.593, 4.526, 11.788], [1.177, 5.092, 6.588], [6.14, 9.698, 7.923], [0.122, 8.522, 5.743], [1.546, 2.525, 13.176], [4.744, 5.787, 8.585], [5.435, 4.437, 5.97], [9.903, 0.354, 8.841], [1.989, 9.064, 13.422], [5.652, 0.36, 5.645], [0.051, 3.935, 6.366], [8.361, 3.798, 19.155], [9.838, 3.474, 7.76], [5.58, 4.554, 12.42], [8.956, 8.503, 7.779], [10.081, 5.569, 14.769], [8.659, 6.136, 15.228], [6.17, 2.364, 9.175], [4.578, 7.365, 8.16], [5.369, 8.294, 5.891], [9.338, 4.465, 5.412], [3.23, 10.432, 11.127], [8.583, 6.984, 5.501], [2.973, 9.179, 6.632], [0.236, 2.522, 10.146], [1.333, 9.26, 6.59], [5.412, 1.902, 7.807], [1.903, 0.537, 10.38], [9.041, 8.372, 6.157], [4.025, 0.879, 12.219], [1.845, 1.586, 6.488], [6.918, 9.02, 10.376], [5.596, 4.886, 7.532], [4.724, 4.281, 11.121], [5.91, 10.022, 9.49], [3.397, 1.702, 6.079], [7.513, 5.883, 14.157], [3.217, 5.222, 8.272], [0.969, 8.95, 8.146], [6.674, 5.241, 5.271], [5.784, 8.066, 23.124], [0.429, 4.634, 17.565], [9.74, 6.327, 23.497], [2.232, 6.093, 15.817], [8.855, 1.47, 16.122], [0.656, 2.968, 19.591], [1.682, 9.823, 23.544], [4.486, 9.815, 23.494], [2.0, 4.568, 21.72], [9.781, 4.579, 21.534], [3.552, 9.788, 19.923], [3.622, 2.839, 19.885], [1.682, 6.317, 23.538], [7.256, 1.069, 21.733], [5.782, 1.066, 23.12], [6.928, 9.82, 23.55], [-0.354, 4.648, 19.42], [9.787, 1.07, 21.537], [8.712, 0.037, 11.928], [9.732, 2.83, 23.488], [2.006, 1.068, 21.729], [9.848, 9.991, 16.026], [4.537, 8.06, 21.536], [7.259, 8.073, 21.74], [7.42, 10.495, 18.573], [0.454, 2.112, 15.971], [0.65, 9.522, 19.564], [4.53, 4.565, 21.528], [1.676, 2.822, 23.539], [5.651, 9.43, 18.169], [4.276, 1.037, 19.258], [5.658, 3.984, 17.927], [1.658, 2.997, 17.394], [9.789, 8.084, 21.544], [8.153, 5.719, 16.718], [7.253, 4.574, 21.727], [3.12, 6.317, 22.011], [6.923, 2.819, 23.539], [8.371, 6.323, 22.024], [0.532, 4.572, 23.117], [1.892, 6.468, 17.838], [4.535, 1.062, 21.533], [1.133, 7.732, 13.589], [4.485, 6.311, 23.489], [4.486, 8.073, 19.252], [0.621, 6.498, 19.454], [9.836, 8.096, 19.419], [5.395, 2.874, 16.198], [4.481, 2.818, 23.486], [7.246, 10.743, 16.528], [3.267, 6.378, 19.902], [0.538, 8.073, 23.127], [0.533, 1.072, 23.122], [2.913, 4.69, 18.006], [3.122, 9.818, 22.016], [6.928, 6.316, 23.548], [8.366, 2.823, 22.014], [5.729, 6.313, 19.158], [9.738, 9.831, 23.508], [3.117, 2.819, 22.01], [3.119, 3.177, 15.971], [9.243, 1.126, 18.188], [3.292, 7.83, 17.764], [7.299, 5.269, 18.393], [8.441, 9.626, 20.009], [5.778, 4.567, 23.116], [0.325, 0.942, 19.465], [8.375, 9.823, 22.028], [2.007, 8.071, 21.732], [4.325, 4.699, 19.378], [2.008, 1.238, 18.362], [8.542, 6.338, 19.762], [4.986, 4.662, 15.084], [4.688, 1.242, 17.245], [5.5, 10.334, 16.41], [8.304, 1.6, 12.708], [0.68, 1.482, 14.271], [9.556, 8.602, 16.507], [7.348, 2.783, 15.933], [2.281, 4.988, 13.69], [9.351, 1.475, 14.118], [5.489, 9.489, 13.185], [8.597, 8.627, 17.742], [0.258, 7.825, 17.123], [5.459, 8.754, 15.574], [4.839, 8.499, 14.215], [6.589, 1.441, 12.805], [5.888, 5.525, 13.807], [3.226, 4.755, 15.221], [2.642, 9.148, 11.912], [1.305, 10.413, 13.885], [1.123, 6.234, 14.419], [8.896, 7.802, 15.36], [3.352, 8.856, 14.372]]}, "run_times": ["melt and quench of 2 cells with the learned potential PET-MAD, 64 runs (166 atoms): 2,057 to 5,194 s each on 4 vCPUs (AMD EPYC, Intel Xeon).", "r²SCAN relaxation, 127 runs (166 atoms): 99 to 726 s each on 16 vCPUs (AMD EPYC, Intel Xeon).", "HSE06 single point, 4 runs (166 atoms): 439 to 823 s each on 16 vCPUs (AMD EPYC, Intel Xeon)."]}